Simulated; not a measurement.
{"formula": "Zr4Zn", "space_group": "I4/m", "property": "optical response and colour of a metal", "method": {"name": "r²SCAN", "program": "dft", "known_error": "In our tests on 21 metals, its reflectance near 633 nm missed the measured one by 4 percentage points in the median, but by 19 to 28 in copper, TiN and AuAl₂, and in an earlier test by 38 in VN."}, "notes": ["The spectrum is that of independent particles, without local fields or spin–orbit coupling. The free electrons' damping isn't calculated, but taken as 0.1 eV. The transitions between bands are smeared by 0.1 eV, and their lifetimes, which would smooth peaks and dips, are left out.", "A reflectance is a flat surface's at normal incidence, and the colour is that of its mirror reflection in daylight. They and ε are means over polarisations. The film is free-standing and has that mean ε, and the sunlight is AM1.5G. The sphere is far smaller than the wavelength, and a value for a range is a mean over photon energy. The dip is the lowest clear local minimum from 390 to 750 nm, and its place is only rough.", "These are the figures of the magnetic order that is given, and can change much with that order. The plasma energy and colour can be far off if the moments are false.", "The lowest plasmon is taken as the first energy at which ε₁ rises through zero with an ε₂ under 2, or under 5 if that zero is sharp. The strongest peak of energy loss can lie far higher. Over 8 eV ε₁ often grazes zero, so the plasmon can be many eV wide, and another zero could have counted. Its energy hasn't been tested against measurement."], "caution": "The crystal's structure or ground state is in some doubt; see the notes after the results.", "structure": {"cell": {"a": 6.994, "c": 4.358}, "sites": [["Zr", "8h", 0.1909, 0.3816, 0], ["Zn", "2a", 0, 0, 0]], "relaxed_in": "r²SCAN", "starting_structure": "a calculated one from the Alexandria database"}, "values": {"unscreened_plasma_energy_of_free_electrons_eV": 3.28, "polarisation_of_plasmon_and_onset": "none, as they are those of the mean ε", "lowest_plasmon_eV": 15.58, "interband_onset_eV": null, "reflectance_percent": {"450 nm": 58, "550 nm": 62, "633 nm": 60, "650 nm": 60}, "permittivity_at_633_nm": {"ε1": -3.2, "ε2": 26}, "dip_in_reflectance": {"wavelength_nm": 390, "reflectance_percent": 53}, "interband_ε2": {"0.5 eV": 75, "0.75 eV": 58, "1 eV": 50, "1.25 eV": 48, "1.5 eV": 36, "2 eV": 26, "3 eV": 15, "5 eV": 7.0}, "plasmonic_quality_−ε1/ε2_at_633_nm": 0.13, "colour_CIELAB": {"L*": 83, "a*": -2, "b*": 3, "C*": 4}, "sunlight_absorbed_by_an_opaque_piece_percent": 36, "daylight_through_a_10_nm_film_percent": 18, "width_of_hyperbolic_range_eV": 0.0, "absorption_of_a_small_sphere_in_water_um2_per_um3": {"400 to 700 nm": 14, "700 to 1350 nm": 3.7}, "mean_interband_ε2_from_800_to_2500_nm": 52}, "ground_state": {"method": "r²SCAN", "program": "dft", "energy_above_hull_meV_per_atom": 78, "magnetic_order": "ferromagnetic", "kind_of_order_is_decided_in_this_method": false}, "notes_on_the_results": {"notes": ["The free electrons' plasma energy is 3.28 eV (3.2 across c and 3.4 along c). The mean ε₁ first rises through zero at 0.70 eV, but with an ε₂ of 64 that is too damped to count as a plasmon. The lowest zero that is sharp, or has little loss, is the plasmon at 15.58 eV.", "The mean ε₂ of the transitions between bands is already over 1 at 0.3 eV, the lowest energy that is looked at, so no onset is given. A clear window, in which it stays under 1 just above the plasmon, is looked for only where the plasmon lies under 5 eV.", "At 633 nm, by axis, ε is −5.8 + 28i across c and 1.9 + 21i along c. Depending on the polarisation, it reflects 63% across c and 53% along c, a contrast of 9 points by the unrounded values.", "The absorption of a small sphere of it in water has no strong, clear peak between 0.5 and 5 eV, but rises to 76 μm² per μm³ by 5 eV. The sphere's plasmon needs ε₁ near −3.5 and a small ε₂.", "From 0.70 eV to 1.26 eV, ε₁ is negative for one polarisation and positive for another, and that is the widest of several such stretches. But to count as hyperbolic it has to be larger in size than ε₂ in both, and no such range is 0.05 eV wide. Within that stretch it comes nearest at 1.18 eV, where ε is 3.8 + 50i across c and −4.4 + 51i along c.", "The remaining notes are on the crystal's structure and ground state.", "Started from a learned potential's guess instead, DFT relaxes the crystal into another form, with space group I4/m and 21.51 Å³ per atom, which is 4 meV per atom lower.", "The magnetic order is undecided, since the lowest states are too close to rank with confidence. DFT often gives a metal weak moments that the real one lacks, so this one's may not be real."]}, "run_times": {"this_property": ["r²SCAN single point with independent-particle optics (5 atoms, 864 k-points, 432-point k-mesh for the optics, 83 bands, k·p interpolation between the k-points, spin-polarised): 1.7 min on 4 vCPUs (AMD EPYC)."]}}